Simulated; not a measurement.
{"material": "amorphous Ta₈₇Hf₁₃ oxide", "family": "optical oxide films and glasses", "design": {"base": "Ta", "second": "Hf", "second_percent": 13, "third": null, "third_percent": 0, "fourth": null, "fourth_percent": 0}, "nominal_atomic_percent": {"Hf": 3.78, "O": 70.89, "Ta": 25.33}, "method": "One cell of this glass, which learned potentials quenched from the melt and DFT then relaxed. One cell's values scatter about the glass's. Springs kept the hot anions from pairing. So fast a quench leaves more disorder than a real glass has, and the composition may really crystallise or unmix. VASP then calculated the cells in r²SCAN+rVV10 at one k-point, without spin. A cell counts as relaxed if no force is over 0.15 eV/Å. A learned potential proposes how the ions follow a strain or a field, and directions in which it slides are pinned. That can leave one cell's modulus a fifth too high. The moduli are Voigt's averages, an upper bound. Neighbours are counted within 1.32 times the cation's usual distance to its three nearest anions, and their means are over the cations. The mean bond length averages each kind of bond's median. The formation energy is from the elements' crystals and molecules, whose runs had their own cutoff and k-meshes, with no correction. The electrons' responses are plain r²SCAN's. The spectrum is of independent electrons on a finer mesh, with the empty bands raised by HSE06's shift. Tauc's line is fitted where α is 30,000 to 200,000 per cm, and no gap is given where it ends well below the cells' lowest transitions. The index is at 633 nm, from ε∞ in a finite field, with that spectrum's dispersion.", "check_against_measurements": {"summary": "Against measurements on dense films and bulk glasses of oxides and oxynitrides, this method's mean error, and its root-mean-square error in a change, were: density 1% low and 5% (45 cases); Young's modulus 18% low and 21% (29 cases); index 1% high and 3% (34 cases); dielectric constant κ 3% low and 37% (76 cases); Tauc gap 13% low and 23% (31 cases, and 1 with no value). Over amorphous materials of all sorts, they were 1% high and 2% for 50 bond lengths, and 1% high and 13% for 53 coordination numbers. No formation energy or thermal conductivity was compared.", "properties": {"density": {"bar": "met", "least_change_taken_as_resolved": "12%"}, "Young's modulus": {"bar": "missed, with an error in a change of 21% (23% among films), against a bar of 11% and 64% for predicting no change", "least_change_taken_as_resolved": "26%"}, "refractive index": {"bar": "missed, with an error in a change of 4.1% among films, against a bar of 3.5% and 19% for predicting no change", "least_change_taken_as_resolved": "7%"}, "dielectric constant κ": {"bar": "missed, with an error in a change of 37% (45% among films), against a bar of 15% and 90% for predicting no change", "least_change_taken_as_resolved": "57%"}, "Tauc gap": {"bar": "missed, with an error in a change of 23%, against a bar of 9% and 39% for predicting no change", "least_change_taken_as_resolved": "26%"}, "mean bond length": {"bar": "missed, with an error in a change of 2.7% among films, against a bar of 2% and 22% for predicting no change", "least_change_taken_as_resolved": "4%"}, "mean coordination number": {"bar": "missed, with an error in a change of 13% (15% among films), against a bar of 10% and 69% for predicting no change", "least_change_taken_as_resolved": "17%"}}}, "atoms_in_the_cell": {"Hf": 4, "O": 73, "Ta": 26}, "density_g_per_cm3": 7.834, "youngs_modulus_gpa": 101.823, "mean_coordination": 5.833, "mean_bond_length_angstrom": 1.98, "formation_energy_ev_per_atom": -3.115, "static_dielectric_constant": 17.913, "refractive_index": 2.108, "tauc_gap_ev": 4.707, "bulk_modulus_gpa": 60.802, "shear_modulus_gpa": 41.7, "electronic_dielectric_constant": 4.264, "hse06_gap_between_levels_at_gamma_ev": 4.666, "failures": [], "structure_from_the_learned_potential": {"cubic_cell_side_angstrom": 11.263, "positions_angstrom": {"Hf": [[10.411, 2.888, 0.618], [6.51, 10.191, 1.25], [9.13, 1.571, 4.536], [1.264, 10.676, 5.51]], "O": [[8.118, 10.116, 2.437], [4.224, 4.472, 4.35], [6.011, 0.955, 1.349], [1.968, 11.12, 3.543], [1.202, 1.454, 5.679], [5.082, 4.138, 9.135], [9.017, 0.231, 8.55], [3.967, 10.354, 8.396], [0.578, 2.452, 2.319], [5.036, 10.271, 2.877], [1.896, 4.149, 7.285], [3.279, 10.54, 5.58], [6.422, 7.827, 5.785], [4.168, 5.935, 7.467], [11.245, 9.297, 4.703], [5.912, 1.022, 7.922], [5.775, 2.947, 3.163], [10.51, 0.234, 3.524], [9.041, 5.992, 3.801], [8.87, 7.729, 9.312], [2.592, 5.364, 9.747], [0.25, 6.847, 1.026], [8.328, 6.465, 1.112], [4.751, 3.533, 6.587], [7.706, 2.979, 8.307], [4.295, 3.134, 0.794], [0.4, 4.134, 10.911], [8.304, 2.064, 2.767], [10.14, 8.239, 2.603], [10.83, 3.491, 7.856], [1.102, 11.16, 7.648], [2.407, 4.411, 2.334], [1.724, 3.968, 4.929], [6.601, 6.8, 3.21], [2.603, 6.481, 5.473], [0.587, 9.912, 1.46], [7.637, 9.477, 7.796], [10.379, 8.809, 7.608], [8.572, 10.859, 5.094], [4.056, 1.578, 9.93], [2.827, 8.42, 0.505], [10.501, 4.534, 1.999], [4.753, 1.341, 5.109], [10.678, 9.778, 9.889], [0.389, 6.055, 3.697], [7.736, 10.109, 10.81], [1.443, 2.439, 9.273], [5.851, 10.456, 5.75], [4.513, 7.877, 9.48], [10.576, 0.871, 0.802], [10.015, 1.743, 6.428], [1.499, 8.838, 6.567], [4.528, 10.555, 11.253], [10.593, 3.29, 4.548], [2.235, 0.853, 0.763], [11.106, 6.66, 6.259], [6.645, 2.284, 10.743], [8.545, 3.451, 0.622], [1.91, 8.105, 3.371], [6.367, 4.502, 1.565], [6.02, 8.324, 0.92], [6.785, 4.801, 5.19], [8.6, 8.419, 4.787], [4.466, 6.061, 1.873], [5.692, 6.027, 10.732], [7.422, 2.165, 5.412], [9.972, 2.322, 9.972], [11.014, 5.867, 8.828], [1.938, 8.273, 9.236], [3.738, 1.492, 2.625], [1.963, 10.629, 9.927], [8.478, 6.368, 6.718], [3.279, 1.438, 7.328]], "Ta": [[5.861, 3.11, 5.074], [4.606, 0.085, 6.93], [0.411, 3.011, 6.133], [9.827, 6.959, 7.792], [7.067, 2.721, 1.474], [0.949, 4.434, 9.207], [1.334, 8.234, 1.627], [0.778, 4.245, 3.247], [9.352, 2.042, 8.301], [6.335, 6.528, 1.234], [8.822, 9.671, 9.39], [4.345, 5.921, 9.36], [4.336, 4.308, 2.38], [9.87, 6.372, 2.153], [1.063, 7.502, 5.152], [0.714, 0.532, 1.945], [3.331, 4.821, 6.134], [2.469, 0.988, 8.95], [9.531, 9.72, 3.636], [6.005, 2.552, 9.089], [3.492, 9.27, 10.159], [4.106, 1.245, 0.685], [7.497, 6.491, 4.828], [0.74, 9.473, 8.522], [3.941, 0.104, 3.84], [7.372, 9.438, 5.994]]}}, "structure_relaxed_by_dft": {"cubic_cell_side_angstrom": 11.177, "positions_angstrom": {"Hf": [[10.034, 2.832, 0.711], [6.529, 10.176, 1.186], [9.112, 1.618, 4.307], [1.269, 10.567, 5.476]], "O": [[8.046, 9.965, 2.435], [4.118, 4.192, 4.452], [6.053, 0.995, 1.288], [1.932, 11.078, 3.472], [1.157, 1.406, 5.644], [5.399, 4.462, 9.127], [9.19, 0.162, 8.489], [3.989, 10.24, 8.352], [0.51, 2.416, 2.28], [4.987, 10.238, 2.765], [1.821, 3.999, 7.272], [3.261, 10.419, 5.481], [6.452, 7.776, 5.937], [3.946, 5.867, 7.502], [11.172, 9.204, 4.698], [5.857, 1.04, 7.777], [5.788, 2.91, 3.164], [10.436, 0.214, 3.383], [8.924, 5.99, 3.752], [8.732, 7.6, 9.174], [2.524, 5.107, 9.743], [0.213, 6.755, 0.929], [8.123, 6.612, 1.162], [4.81, 3.457, 6.751], [7.606, 2.932, 8.03], [4.643, 3.172, 0.822], [0.306, 3.926, 10.947], [8.411, 2.172, 2.403], [10.171, 8.203, 2.539], [10.683, 3.425, 7.83], [1.117, 10.963, 7.622], [2.411, 4.299, 2.261], [1.627, 3.93, 4.876], [6.561, 7.109, 3.34], [2.606, 6.322, 5.372], [0.71, 9.84, 1.358], [7.606, 9.542, 7.765], [10.346, 8.653, 7.548], [8.552, 10.825, 5.013], [4.012, 1.753, 9.778], [2.87, 8.28, 0.497], [10.322, 4.507, 1.99], [4.654, 1.355, 5.07], [10.716, 9.458, 9.858], [0.377, 6.029, 3.603], [7.784, 10.034, 10.728], [1.274, 2.259, 9.209], [5.804, 10.386, 5.621], [4.704, 7.813, 9.371], [10.504, 0.831, 0.682], [9.87, 1.772, 6.282], [1.555, 8.693, 6.513], [4.551, 10.588, 11.092], [10.462, 3.285, 4.441], [2.263, 0.964, 0.567], [11.059, 6.512, 6.211], [6.575, 2.292, 10.483], [8.281, 3.764, 0.436], [1.916, 8.06, 3.334], [6.338, 4.687, 1.803], [5.831, 8.372, 0.818], [6.629, 4.805, 5.093], [8.604, 8.361, 4.837], [4.392, 6.127, 2.427], [5.027, 5.995, 11.159], [7.412, 2.122, 5.194], [9.625, 2.385, 9.944], [10.933, 5.771, 8.86], [2.136, 8.051, 9.131], [3.717, 1.53, 2.511], [2.004, 10.39, 9.864], [8.455, 6.115, 6.67], [3.19, 1.358, 7.285]], "Ta": [[5.814, 3.038, 5.085], [4.561, 0.054, 6.856], [0.35, 2.97, 6.076], [9.784, 6.801, 7.747], [6.896, 2.901, 1.301], [0.871, 4.258, 9.258], [1.322, 8.111, 1.584], [0.747, 4.201, 3.168], [9.25, 2.007, 8.21], [6.134, 6.673, 1.528], [8.867, 9.542, 9.313], [4.234, 5.912, 9.472], [4.322, 4.295, 2.508], [9.725, 6.362, 2.084], [1.1, 7.374, 5.08], [0.77, 0.549, 1.782], [3.28, 4.708, 6.225], [2.426, 0.892, 8.935], [9.499, 9.641, 3.62], [5.891, 2.677, 8.843], [3.611, 9.134, 10.108], [4.171, 1.303, 0.591], [7.467, 6.463, 4.92], [0.863, 9.23, 8.454], [3.891, 0.127, 3.748], [7.36, 9.438, 5.965]]}}, "run_times": ["melt and quench on the learned potential PET-MAD-S 1.6 (with VASP's single points, to correct its pressure), 6 runs (100 to 103 atoms): 5,307 to 13,793 s each on 4 vCPUs (AMD EPYC).", "r²SCAN+rVV10 relaxation in VASP, 6 runs (100 to 103 atoms): 647 to 2,402 s each on 16 vCPUs (AMD EPYC, Intel Xeon).", "r²SCAN response to a field in VASP, 4 runs (103 atoms): 2,523 to 3,669 s each on 16 vCPUs (AMD EPYC).", "r²SCAN+rVV10 force constants in VASP, 4 runs (103 atoms): 823 to 1,064 s each on 16 vCPUs (AMD EPYC).", "r²SCAN+rVV10 elastic constants in VASP, 6 runs (100 to 103 atoms): 1,241 to 3,061 s each on 16 vCPUs (AMD EPYC, Intel Xeon).", "HSE06 levels in VASP, 4 runs (103 atoms): 302 to 491 s each on 16 vCPUs (AMD EPYC).", "r²SCAN optical spectrum in VASP, 4 runs (103 atoms): 450 to 1,815 s each on 16 vCPUs (AMD EPYC).", "r²SCAN response to a field in VASP (again, by damped steps, as the Born charges had missed their sum rule) (103 atoms): 6,107 s on 16 vCPUs (AMD EPYC)."]}